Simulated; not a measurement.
{"formula": "Cu2InAlS4", "space_group": "I-42m", "property": "point defect", "of": {"defect": "Cr on Cu's site"}, "method": {"name": "r²SCAN supercell at one k-point, searched from several starting structures in PBEsol, corrected for its size, and set against HSE06's band edges", "program": "VASP 6.6.1, with our DFT code for the band edges and the permittivity, and pydefect 0.10.1 for the correction", "known_error": "Twenty-nine levels of Ti to Cu, nearly all in tetrahedral semiconductors, were 0.2 eV from measured ones on average, but both in gaps of over 3.5 eV were 0.8 too high; formation energies were 0.5 eV off for Schottky and Frenkel pairs, nearly all in halides, and a like calculation of neutral oxygen vacancies was 0.8 eV off."}, "notes": ["Charges from +3 to −1 were calculated, in a supercell of 48 atoms whose images lie 10.1 Å apart. There, at one mean-value k-point, away from Γ, VASP relaxed 23 defect structures with PBEsol, and then, with r²SCAN, the best at each charge that the defect held. A relaxation stops, often at its first step in the second functional, once it is predicted to gain under 4 meV more in the first or 8 meV in the second, and that gain is counted. One that runs out of steps may have up to 50 meV left. The size correction (after Kumagai and Oba) uses a static permittivity of 8.7 to 9.8 by axis.", "Where Cr has a partly filled d or f shell, its levels are less sure, since r²SCAN misplaces such a shell.", "The remaining notes are on the crystal's structure and ground state.", "r²SCAN puts Cu's and Ag's filled d levels too high, so such a compound's gap is typically 0.6 to 1.1 eV too narrow, and can close."], "caution": "Some of these results are doubtful; see the notes after them.", "structure": {"cell": {"a": 5.416, "c": 10.739}, "sites": [["Cu", "4d", 0, 0.5, 0.25], ["In", "2a", 0, 0, 0], ["Al", "2b", 0, 0, 0.5], ["S", "8i", 0.2325, 0.2325, 0.3689]], "relaxed_in": "r²SCAN", "starting_structure": "a calculated one from the Alexandria database"}, "values": {"host_band_gap_eV": 1.76, "stable_charges": [1, 0], "transition_levels": [{"charges": "+1/0", "above_valence_band_eV": 1.06, "below_conduction_band_eV": 0.7}], "formation_energy_with_fermi_level_at_valence_band_top_eV": {"+2": 0.8, "+1": 0.34, "0": 1.4}, "formation_energy_with_fermi_level_in_mid_gap_eV": 1.21, "growth_for_these_energies": {"favours_the_defect": "most", "chemical_potentials_from_elements_at_0_K_eV": {"Cr": -1.04, "Cu": 0.0}, "in_equilibrium_with": ["elemental Cu", "solid CuAlS₂ from the Materials Project", "solid InS from the Materials Project", "solid CuInCr₄S₈ (structure by analogy)"]}, "unpaired_electrons": {"+1": 4, "0": 5}, "capture_of_a_carrier": {"charge_before": 0, "captures": "hole", "zero_phonon_line_eV": 1.06, "relaxation_energy_eV": 0.15, "mean_phonon_energy_meV": null, "huang_rhys_factor": null, "classical_barrier_to_nonradiative_capture_eV": null, "emission_peak_if_radiative_eV": 0.92, "emission_width_at_300_K_eV": 0.2}}, "ground_state": {"method": "r²SCAN", "program": "our DFT code", "energy_above_hull_meV_per_atom": 4, "magnetic_order": "none"}, "notes_on_the_results": {"notes": ["Aligned by the mean electrostatic potential, HSE06's valence-band top lies 0.76 eV below r²SCAN's, and its conduction-band bottom 0.09 eV above r²SCAN's, whose gap is 0.91 eV with the supercell's settings. Unless it is said below, a deep level stays put while those edges move, so its depth changes by that edge's shift.", "At a charge of +1, with four unpaired electrons and 92% of the atoms' spin on one Cr, it has 4 S at 2.37 to 2.41 Å, where Cu had 4 S at 2.31 Å. At a charge of 0, with five unpaired electrons and 92% of the atoms' spin on one Cr, it has 4 S at 2.42 Å, where Cu had 4 S at 2.31 Å.", "These energies put the crystal 4 meV per atom above its competing phases of other formulas, which is within the functional's error, so it is taken as level with them, which narrows the chemical potentials' range or fixes them.", "At a charge of 0 the defect can capture a hole from the valence-band top, which frees 1.06 eV. The atoms then move, by 1.8 amu^½ Å in mass-weighted distance, and give 0.15 eV to phonons, so the emission peaks at 0.92 eV. Of that relaxation, 0.07 eV is the correction for the cell's size, mostly for the ions' polarisation beyond it. The motion and its forces are only those within the cell. They relax too little within the cell for the phonons' energy to be told from noise, but by a classical estimate the band is 0.20 eV wide at half its height at 300 K. As it came, that energy is 31 meV, for a Huang–Rhys factor of 4.7, which is only for information. The two states' parabolas cross 1.4 eV up, which is the classical barrier to capture without light. Any error in HSE06's gap passes into these energies. This isn't the light of a transition within Cr's own d or f shells, which wasn't calculated. With so little relaxation the barrier can't be told from noise either. In our tests in GaN, this method's emission peaks were 0.15 to 0.9 eV too low.", "These numbers aren't settled, and are only for information. With the Fermi level at the valence-band top, the formation energy came out at 3.31 eV at a charge of +3.", "With the Fermi level at the valence-band top, the formation energy is 5.85 eV at a charge of −1. By these runs that charge is never stable, and in a larger cell the defect may not keep it.", "At a charge of +2, where it isn't stable, the last carriers may be the band's own, which only so small a cell holds near the defect. Only the nearest neighbours are listed, so longer bonds may be left out."]}, "run_times": {"this_property": ["Our DFT code, r²SCAN single point (8 atoms, 75 k-points): 8 s on 4 vCPUs (AMD EPYC).", "Our DFT code, HSE06 single point with band energies (8 atoms, 5×5×5 k-mesh, bands at 1 k-point): 44 s on 16 vCPUs (AMD EPYC).", "Our DFT code, r²SCAN single point with band energies (8 atoms, 147 k-points, bands at 4 k-points): 9 s on 4 vCPUs (AMD EPYC).", "Our DFT code, r²SCAN DFPT Γ-point phonons, permittivity and Born charges with their ground state (8 atoms, 147 k-points, 9×9×9 k-mesh for the density and further k-points of its own for the field's response): 49 s on 16 vCPUs (AMD EPYC).", "pydefect, finite-size charge corrections, 26 runs: 2 to 3 s each on 4 vCPUs, summing to 56 s.", "Its runs, timed or not, include those on the perfect crystal, and any on an element, but not those behind its hull of competing phases."]}}